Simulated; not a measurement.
{"material": "amorphous SiO₂/largely crystalline HfO₂ with an oxide layer of 75% Li and 25% Al", "family": "dipole layers between amorphous silica and largely crystalline hafnia", "design": {"dopant": "Al", "codopant": "Li", "share": 75}, "added_cations_1e14_per_cm2": {"Al": 1.81, "Li": 5.44}, "method": "Learned potentials made this structure. NEP89 quenched the two films, and PET-MAD relaxed them, and then, with every mass set to 25 u, melted the middle of the stack at 5000 K, held it at 3200 K for 4.5 ps, cooled it to 1400 K in 9 ps and then to 100 K, and relaxed it. r²SCAN at 500 eV (PAW, Γ point, dipole correction) then relaxed it for up to 12 steps, towards 0.12 eV/Å. Atoms tagged 0 stayed where the potentials put them, and those tagged 2 moved as one body. The undoped stacks' and crystalline oxides' values were calculated beforehand in the DFT code, with the same PAW files. A threshold shift is the vacuum step of a blank, which is the same stack with a layer of HfO₂, less this stack's.", "check_against_measurements": "This method missed its check: for six elements, differences between mean shifts were 0.32 V off, where 0.25 was allowed and predicting no change gives 0.44. That supports a large change's direction, and not its size. The other quantities are unchecked. Measured with Al alone, in other stacks: +40 mV for each 10¹⁴/cm² (Suarez-Segovia et al., IEEE Electron Device Letters), and +0.12 V for 0.56 nm of its oxide (Zheng et al., IEEE Transactions on Electron Devices, 2022). No measured shift was compared for Li.", "limits": "There is no silicon channel, gate metal or fixed charge, and the layer was put at the interface by hand. The potentials have no explicit long-range electrostatics. PET-MAD's energies favour large dipoles more than r²SCAN's do, so it probably exaggerates differences between layers. The slab's free faces can set its gap. The melt's height is fixed by an assumed volume for each oxide, which the added thickness mostly repeats.", "note": "This is one small glass. Its step scatters from glass to glass by 0.6 to 1.2 V, depending on the layer, so only the mean of many is a prediction. A state's shares are as the DFT code divides it among the atoms, and another division would give other shares.", "zero_of_the_shifts": "The blank only adds HfO₂ to HfO₂, which should shift nothing, yet its vacuum step lies 0.26 ± 0.05 V from that of the stack with no layer, for an unknown cause. So the zero of these shifts is unsure by about that much, and those from the blank were mostly more negative than the measured ones.", "threshold_shift_of_all_cells_V": {"mean": -0.633, "standard_error": 0.081, "cells": 126, "mean_from_the_stack_with_no_layer": -0.372}, "r2SCAN": {"vacuum_step_hafnia_less_silica_eV": -1.345, "slab_gap_eV": 4.004, "highest_filled_state_shares": {"O": 0.93, "Si": 0.04, "Hf": 0.0, "Al": 0.0, "Li": 0.04}, "lowest_empty_state_shares": {"O": 0.41, "Si": 0.0, "Hf": 0.58, "Al": 0.0, "Li": 0.01}, "threshold_shift_V": 0.346, "largest_force_left_eV_per_angstrom": 0.087, "dopants": {"Al": {"effective_coordination_number": 3.95, "oxygen_bond_angstrom": 1.754, "share_of_its_oxygens_on_Si": 0.88, "share_of_its_oxygens_on_Hf": 0.12}, "Li": {"effective_coordination_number": 2.94, "oxygen_bond_angstrom": 1.948, "share_of_its_oxygens_on_Si": 0.62, "share_of_its_oxygens_on_Hf": 0.38}}, "Si_O_Si_bridges": 41, "oxygens_on_one_Si": 14, "O_O_bonds": 0}, "structure_from_the_learned_potentials": {"cell_angstrom": [10.5, 10.5, 28.0], "elements": "O O Si Si Si Si O Si O O O Si O O O O O O O O Si Si Si Si O O O O O O O Si O O O O O O Si O Si O O O Si Si Si Si O O Si Si Si O O O Si O O O O O O Si Si Si O O O O O O Hf O O O Hf O Hf O O Hf Hf O Hf O O O O Hf O Hf Hf O O O O O O O O O O O O O O O O Hf O O Hf Hf O Hf O O O O Hf Hf Hf O Hf Hf Hf Hf O O O O O O Hf O O O O Hf Hf O O Hf Al Li O Li O O Li Li O Li O O Li Al", "tags": "01000011111001110101001001000010001001101101101111101111101100010011000011211122222122212221112211222121211111121222211212121221121122211211212111111111111111", "positions_angstrom": [[1.488, 1.186, 7.031], [3.805, 1.425, 10.129], [5.208, 3.607, 6.375], [2.001, 6.512, 8.596], [0.108, 1.765, 7.725], [2.524, 10.424, 6.805], [0.613, 3.705, 11.146], [8.259, 0.889, 11.909], [6.188, 4.459, 12.628], [3.65, 0.567, 12.696], [7.26, 2.144, 12.218], [10.142, 4.735, 8.025], [2.964, 9.984, 8.324], [9.243, 8.614, 10.594], [4.505, 9.45, 10.245], [4.328, 5.84, 13.889], [0.076, 7.246, 5.231], [6.991, 6.494, 14.77], [6.92, 10.474, 6.244], [4.695, 9.73, 14.751], [5.449, 0.636, 6.577], [6.545, 5.991, 6.517], [3.527, 7.079, 13.331], [3.738, 6.014, 6.24], [5.057, 3.62, 7.991], [6.65, 3.801, 10.093], [7.717, 6.801, 5.761], [5.443, 2.107, 5.898], [2.614, 6.814, 5.407], [1.752, 9.341, 5.873], [2.195, 7.234, 10.031], [5.653, 4.68, 9.055], [9.348, 0.839, 7.216], [1.266, 7.563, 7.6], [6.683, 8.323, 10.666], [9.539, 5.99, 7.205], [3.376, 6.123, 7.825], [4.48, 7.862, 12.204], [9.856, 4.758, 10.874], [9.103, 8.836, 6.346], [4.991, 0.319, 13.628], [0.349, 1.75, 9.301], [10.342, 3.314, 7.245], [9.596, 1.721, 11.572], [7.172, 3.678, 11.637], [9.23, 7.217, 6.161], [3.214, 1.736, 11.625], [5.447, 8.964, 11.488], [4.624, 5.373, 10.046], [9.282, 4.524, 9.373], [0.429, 2.096, 10.859], [4.172, 0.146, 9.202], [1.299, 7.162, 11.436], [8.622, 4.421, 11.818], [0.053, 6.182, 11.138], [0.853, 8.548, 12.124], [8.621, 6.631, 14.589], [7.96, 9.428, 8.441], [1.624, 1.275, 11.554], [7.657, 0.257, 10.546], [6.523, 4.466, 5.949], [3.907, 4.44, 5.812], [3.986, 0.092, 6.058], [7.913, 9.243, 10.024], [1.427, 7.761, 5.983], [8.323, 10.082, 7.014], [3.355, 3.208, 12.138], [2.332, 6.349, 12.414], [5.176, 6.732, 6.05], [1.083, 5.178, 8.636], [6.45, 5.825, 8.167], [5.37, 0.556, 8.197], [3.933, 3.705, 18.793], [6.026, 4.289, 15.629], [7.494, 4.242, 20.946], [9.143, 7.642, 15.776], [5.57, 2.419, 16.117], [3.801, 3.674, 16.785], [7.494, 8.023, 22.325], [0.499, 6.776, 20.744], [3.994, 4.247, 20.956], [5.745, 5.358, 21.23], [3.992, 8.025, 22.331], [0.402, 10.338, 17.428], [5.744, 0.114, 21.238], [0.494, 4.246, 20.956], [9.244, 1.477, 22.718], [3.898, 9.239, 17.552], [2.243, 1.482, 22.725], [3.994, 2.778, 22.349], [5.744, 1.479, 22.716], [2.208, 5.856, 17.081], [9.738, 4.202, 16.605], [9.561, 8.249, 18.88], [2.244, 9.174, 22.762], [2.244, 3.926, 22.769], [3.919, 1.115, 16.567], [5.978, 10.5, 19.13], [9.24, 3.922, 22.767], [0.497, 9.5, 20.946], [3.986, 1.528, 20.762], [7.996, 5.128, 17.327], [2.243, 6.731, 22.709], [0.163, 2.251, 16.535], [7.493, 1.524, 20.76], [1.449, 4.328, 15.914], [2.221, 2.303, 18.294], [5.464, 5.036, 18.944], [5.431, 2.333, 18.394], [7.51, 1.661, 18.624], [9.003, 7.305, 13.199], [3.982, 6.776, 20.745], [8.829, 7.001, 17.57], [0.496, 8.024, 22.33], [5.746, 9.17, 22.757], [2.244, 0.12, 21.243], [7.494, 9.497, 20.939], [2.482, 5.143, 18.95], [9.076, 0.425, 19.152], [3.992, 9.501, 20.946], [3.055, 9.457, 15.775], [0.494, 2.777, 22.35], [0.883, 8.867, 18.598], [9.245, 6.727, 22.698], [0.207, 1.548, 18.54], [9.244, 5.358, 21.23], [2.244, 5.364, 21.234], [4.091, 0.4, 18.476], [4.085, 6.382, 16.749], [5.747, 3.924, 22.768], [2.755, 8.021, 14.372], [2.182, 10.407, 19.233], [5.742, 6.73, 22.696], [0.496, 1.529, 20.763], [7.494, 2.775, 22.346], [1.662, 7.828, 17.12], [6.883, 7.494, 17.777], [9.243, 9.167, 22.755], [9.294, 5.147, 14.899], [2.202, 2.399, 16.225], [9.246, 0.114, 21.239], [0.02, 5.68, 17.635], [7.492, 6.77, 20.742], [5.958, 5.872, 17.158], [9.527, 8.68, 12.314], [2.008, 4.393, 12.397], [7.299, 1.637, 16.672], [1.788, 10.201, 12.896], [1.876, 0.536, 15.141], [5.96, 10.083, 12.528], [4.515, 4.588, 11.717], [0.016, 0.413, 15.684], [5.457, 1.7, 14.279], [7.009, 8.789, 19.128], [9.167, 2.903, 18.447], [8.833, 10.225, 12.896], [4.259, 7.115, 10.071], [5.94, 5.247, 14.14]]}, "structure_after_r2SCAN": {"cell_angstrom": [10.5, 10.5, 28.0], "elements": "O O Si Si Si Si O Si O O O Si O O O O O O O O Si Si Si Si O O O O O O O Si O O O O O O Si O Si O O O Si Si Si Si O O Si Si Si O O O Si O O O O O O Si Si Si O O O O O O Hf O O O Hf O Hf O O Hf Hf O Hf O O O O Hf O Hf Hf O O O O O O O O O O O O O O O O Hf O O Hf Hf O Hf O O O O Hf Hf Hf O Hf Hf Hf Hf O O O O O O Hf O O O O Hf Hf O O Hf Al Li O Li O O Li Li O Li O O Li Al", "tags": "01000011111001110101001001000010001001101101101111101111101100010011000011211122222122212221112211222121211111121222211212121221121122211211212111111111111111", "positions_angstrom": [[1.488, 1.186, 7.031], [3.811, 1.423, 10.129], [5.208, 3.607, 6.375], [2.001, 6.512, 8.596], [0.108, 1.765, 7.725], [2.524, 10.424, 6.805], [0.609, 3.684, 11.137], [8.258, 0.869, 11.903], [6.202, 4.442, 12.645], [3.662, 0.575, 12.709], [7.268, 2.13, 12.201], [10.142, 4.735, 8.025], [2.964, 9.984, 8.324], [9.243, 8.6, 10.592], [4.515, 9.452, 10.243], [4.34, 5.826, 13.87], [0.076, 7.246, 5.231], [7.011, 6.46, 14.768], [6.92, 10.474, 6.244], [4.702, 9.713, 14.758], [5.449, 0.636, 6.577], [6.545, 5.991, 6.517], [3.535, 7.07, 13.327], [3.738, 6.014, 6.24], [5.057, 3.62, 7.991], [6.653, 3.8, 10.094], [7.717, 6.801, 5.761], [5.443, 2.107, 5.898], [2.614, 6.814, 5.407], [1.752, 9.341, 5.873], [2.186, 7.233, 10.035], [5.653, 4.68, 9.055], [9.348, 0.839, 7.216], [1.266, 7.563, 7.6], [6.687, 8.32, 10.665], [9.539, 5.99, 7.205], [3.376, 6.123, 7.825], [4.475, 7.86, 12.191], [9.857, 4.743, 10.873], [9.103, 8.836, 6.346], [5.002, 0.304, 13.642], [0.341, 1.732, 9.302], [10.342, 3.314, 7.245], [9.613, 1.681, 11.588], [7.174, 3.668, 11.639], [9.23, 7.217, 6.161], [3.226, 1.729, 11.623], [5.451, 8.962, 11.487], [4.624, 5.37, 10.049], [9.282, 4.528, 9.373], [0.431, 2.075, 10.859], [4.172, 0.146, 9.202], [1.294, 7.154, 11.44], [8.631, 4.396, 11.824], [0.056, 6.164, 11.144], [0.848, 8.542, 12.125], [8.638, 6.605, 14.595], [7.96, 9.428, 8.441], [1.637, 1.269, 11.557], [7.663, 0.252, 10.533], [6.523, 4.466, 5.949], [3.907, 4.44, 5.812], [3.986, 0.092, 6.058], [7.914, 9.234, 10.02], [1.427, 7.761, 5.983], [8.323, 10.082, 7.014], [3.374, 3.208, 12.114], [2.334, 6.346, 12.413], [5.176, 6.732, 6.05], [1.083, 5.178, 8.636], [6.45, 5.825, 8.167], [5.37, 0.556, 8.197], [3.941, 3.661, 18.822], [5.995, 4.26, 15.648], [7.498, 4.18, 20.975], [9.15, 7.625, 15.781], [5.573, 2.383, 16.15], [3.803, 3.616, 16.826], [7.498, 7.961, 22.354], [0.503, 6.715, 20.772], [3.998, 4.186, 20.984], [5.748, 5.297, 21.258], [3.996, 7.964, 22.36], [0.422, 10.292, 17.461], [5.748, 0.053, 21.266], [0.498, 4.185, 20.984], [9.248, 1.416, 22.747], [3.919, 9.205, 17.576], [2.247, 1.42, 22.754], [3.998, 2.716, 22.378], [5.748, 1.418, 22.744], [2.219, 5.81, 17.106], [9.741, 4.158, 16.62], [9.573, 8.204, 18.885], [2.248, 9.113, 22.791], [2.248, 3.865, 22.797], [3.929, 1.069, 16.592], [5.989, 10.457, 19.158], [9.244, 3.861, 22.796], [0.501, 9.439, 20.974], [3.99, 1.467, 20.791], [8.003, 5.085, 17.325], [2.246, 6.67, 22.738], [0.17, 2.2, 16.578], [7.496, 1.463, 20.789], [1.458, 4.27, 15.948], [2.236, 2.228, 18.336], [5.47, 4.989, 18.969], [5.443, 2.29, 18.429], [7.511, 1.626, 18.655], [9.036, 7.273, 13.205], [3.986, 6.715, 20.774], [8.846, 6.965, 17.568], [0.5, 7.963, 22.359], [5.75, 9.108, 22.786], [2.248, 0.058, 21.272], [7.498, 9.435, 20.968], [2.486, 5.098, 18.971], [9.075, 0.38, 19.174], [3.996, 9.44, 20.974], [3.073, 9.423, 15.8], [0.498, 2.716, 22.379], [0.897, 8.82, 18.624], [9.249, 6.666, 22.726], [0.206, 1.498, 18.57], [9.248, 5.296, 21.258], [2.248, 5.303, 21.263], [4.096, 0.353, 18.506], [4.091, 6.332, 16.755], [5.751, 3.862, 22.797], [2.763, 8.014, 14.367], [2.195, 10.338, 19.264], [5.746, 6.668, 22.725], [0.5, 1.468, 20.792], [7.498, 2.714, 22.375], [1.686, 7.785, 17.15], [6.902, 7.453, 17.794], [9.247, 9.106, 22.784], [9.318, 5.127, 14.914], [2.2, 2.35, 16.27], [9.249, 0.052, 21.267], [0.024, 5.644, 17.636], [7.496, 6.709, 20.77], [5.964, 5.841, 17.197], [9.522, 8.657, 12.314], [2.019, 4.388, 12.369], [7.309, 1.624, 16.703], [1.806, 10.183, 12.924], [1.883, 0.486, 15.162], [5.968, 10.08, 12.531], [4.54, 4.59, 11.726], [0.023, 0.385, 15.73], [5.474, 1.677, 14.307], [7.053, 8.767, 19.126], [9.17, 2.864, 18.489], [8.798, 10.188, 12.883], [4.237, 7.107, 10.113], [5.943, 5.222, 14.161]]}, "run_times": ["melt and quench of 2 cells with the learned potential PET-MAD, 64 runs (158 atoms): 1,994 to 8,509 s each on 4 vCPUs (AMD EPYC, Intel Xeon).", "r²SCAN relaxation, 126 runs (158 atoms): 89 to 1,089 s each on 16 vCPUs (AMD EPYC, Intel Xeon).", "HSE06 single point, 4 runs (158 atoms): 384 to 628 s each on 16 vCPUs (AMD EPYC, Intel Xeon)."]}